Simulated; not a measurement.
{"material": "amorphous Ta₅₂Al₃₅Zr₁₃ oxide", "family": "amorphous high-κ oxides", "design": {"base": "Ta", "second": "Zr", "second_percent": 13, "third": "Al", "third_percent": 35, "fourth": null, "fourth_percent": 0, "nitrogen": 0}, "nominal_atomic_percent": {"Al": 11.35, "O": 67.59, "Ta": 16.86, "Zr": 4.21}, "method": "One cell of this glass, which learned potentials quenched from the melt and DFT then relaxed. One cell's values scatter about the glass's. Springs kept the hot anions from pairing. So fast a quench leaves more disorder than a real glass has, and the composition may really crystallise or unmix. VASP then calculated the cells in r²SCAN+rVV10 at one k-point, without spin. A cell counts as relaxed if no force is over 0.15 eV/Å. A learned potential proposes how the ions follow a strain or a field, and directions in which it slides are pinned. That can leave one cell's modulus a fifth too high. The moduli are Voigt's averages, an upper bound. Neighbours are counted within 1.32 times the cation's usual distance to its three nearest anions, and their means are over the cations. The mean bond length averages each kind of bond's median. The formation energy is from the elements' crystals and molecules, whose runs had their own cutoff and k-meshes, with no correction. The electrons' responses are plain r²SCAN's. The spectrum is of independent electrons on a finer mesh, with the empty bands raised by HSE06's shift. Tauc's line is fitted where α is 30,000 to 200,000 per cm, and no gap is given where it ends well below the cells' lowest transitions. The index is at 633 nm, from ε∞ in a finite field, with that spectrum's dispersion.", "check_against_measurements": {"summary": "Against measurements on dense films and bulk glasses of oxides and oxynitrides, this method's mean error, and its root-mean-square error in a change, were: density 1% low and 5% (45 cases); Young's modulus 18% low and 21% (29 cases); index 1% high and 3% (34 cases); dielectric constant κ 3% low and 37% (76 cases); Tauc gap 13% low and 23% (31 cases, and 1 with no value). Over amorphous materials of all sorts, they were 1% high and 2% for 50 bond lengths, and 1% high and 13% for 53 coordination numbers. No formation energy or thermal conductivity was compared.", "properties": {"density": {"bar": "met", "least_change_taken_as_resolved": "12%"}, "Young's modulus": {"bar": "missed, with an error in a change of 21% (23% among films), against a bar of 11% and 64% for predicting no change", "least_change_taken_as_resolved": "26%"}, "refractive index": {"bar": "missed, with an error in a change of 4.1% among films, against a bar of 3.5% and 19% for predicting no change", "least_change_taken_as_resolved": "7%"}, "dielectric constant κ": {"bar": "missed, with an error in a change of 37% (45% among films), against a bar of 15% and 90% for predicting no change", "least_change_taken_as_resolved": "57%"}, "Tauc gap": {"bar": "missed, with an error in a change of 23%, against a bar of 9% and 39% for predicting no change", "least_change_taken_as_resolved": "26%"}, "mean bond length": {"bar": "missed, with an error in a change of 2.7% among films, against a bar of 2% and 22% for predicting no change", "least_change_taken_as_resolved": "4%"}, "mean coordination number": {"bar": "missed, with an error in a change of 13% (15% among films), against a bar of 10% and 69% for predicting no change", "least_change_taken_as_resolved": "17%"}}}, "atoms_in_the_cell": {"Al": 12, "O": 66, "Ta": 16, "Zr": 4}, "density_g_per_cm3": 6.147, "youngs_modulus_gpa": 125.2, "mean_coordination": 5.281, "mean_bond_length_angstrom": 1.932, "formation_energy_ev_per_atom": -3.155, "static_dielectric_constant": 13.817, "refractive_index": 1.982, "tauc_gap_ev": 4.848, "bulk_modulus_gpa": 101.364, "shear_modulus_gpa": 48.372, "electronic_dielectric_constant": 3.795, "hse06_gap_between_levels_at_gamma_ev": 4.731, "failures": [], "structure_from_the_learned_potential": {"cubic_cell_side_angstrom": 10.825, "positions_angstrom": {"Al": [[10.603, 9.513, 2.793], [10.755, 9.13, 8.159], [2.341, 9.377, 6.531], [8.84, 10.635, 5.774], [5.708, 6.253, 7.317], [0.364, 10.471, 0.139], [4.634, 2.408, 10.536], [7.252, 3.769, 1.163], [4.615, 8.13, 5.023], [8.169, 0.222, 8.136], [7.079, 6.091, 10.028], [10.505, 3.842, 10.778]], "O": [[7.007, 10.462, 0.139], [10.228, 7.934, 9.417], [6.346, 2.523, 0.115], [5.996, 3.383, 2.489], [1.847, 0.63, 0.258], [0.343, 3.056, 9.277], [2.802, 4.816, 3.206], [8.11, 1.576, 9.158], [7.974, 9.087, 5.407], [8.358, 5.28, 9.208], [2.224, 1.954, 3.72], [0.375, 5.484, 7.623], [0.581, 1.914, 6.361], [5.991, 2.925, 7.367], [0.716, 3.09, 1.216], [7.064, 5.203, 6.674], [6.415, 5.241, 0.542], [1.661, 6.142, 5.402], [3.995, 3.147, 9.057], [0.148, 5.387, 2.906], [4.298, 0.75, 10.138], [3.289, 7.68, 3.858], [8.165, 4.876, 2.366], [7.236, 9.634, 8.52], [0.962, 9.839, 9.427], [2.126, 6.948, 9.039], [7.556, 3.074, 4.709], [0.603, 0.371, 2.635], [0.207, 9.006, 1.094], [5.368, 5.749, 3.215], [8.063, 1.227, 6.669], [4.617, 9.936, 5.295], [10.242, 10.56, 4.718], [3.563, 2.61, 1.182], [8.846, 3.349, 0.25], [9.393, 3.657, 7.158], [10.28, 2.689, 4.0], [5.918, 7.303, 5.911], [4.652, 9.123, 9.387], [8.022, 1.99, 2.061], [2.204, 4.111, 7.097], [3.386, 7.901, 6.445], [2.77, 8.953, 0.252], [4.85, 1.99, 4.027], [9.052, 7.209, 7.215], [4.102, 5.573, 7.49], [3.434, 10.516, 2.824], [3.607, 1.762, 6.283], [2.888, 10.41, 7.808], [6.163, 6.97, 8.85], [6.18, 0.038, 2.675], [7.593, 7.548, 0.094], [9.205, 5.395, 5.019], [8.829, 9.604, 2.544], [2.213, 6.998, 1.652], [0.523, 8.1, 3.597], [5.607, 8.44, 3.396], [1.982, 10.62, 5.249], [7.852, 7.41, 3.519], [10.818, 5.615, 10.447], [7.757, 0.438, 4.435], [9.606, 10.246, 7.442], [5.324, 8.057, 0.942], [9.739, 0.545, 0.19], [0.995, 8.356, 7.018], [4.562, 4.201, 5.405]], "Ta": [[6.401, 8.896, 10.018], [9.815, 6.258, 8.666], [4.47, 4.143, 3.577], [4.061, 3.305, 7.181], [1.623, 6.565, 3.569], [6.718, 1.714, 3.376], [2.329, 6.384, 7.237], [3.142, 10.263, 9.632], [0.562, 1.21, 4.53], [7.623, 3.247, 6.555], [3.686, 0.523, 4.562], [9.549, 4.422, 3.533], [0.422, 3.426, 7.501], [8.034, 1.285, 0.15], [7.321, 9.501, 3.573], [1.954, 1.844, 1.715]], "Zr": [[7.952, 6.947, 5.571], [6.597, 6.768, 2.042], [1.188, 7.508, 10.797], [3.731, 8.619, 2.044]]}}, "structure_relaxed_by_dft": {"cubic_cell_side_angstrom": 10.782, "positions_angstrom": {"Al": [[10.554, 9.498, 2.81], [10.684, 9.06, 8.129], [2.326, 9.313, 6.51], [8.8, 10.59, 5.746], [5.681, 6.244, 7.256], [0.384, 10.438, 0.142], [4.623, 2.395, 10.521], [7.224, 3.776, 1.146], [4.594, 8.099, 4.991], [8.131, 0.24, 8.105], [7.019, 6.049, 9.961], [10.494, 3.814, 10.766]], "O": [[7.004, 10.418, 0.115], [10.171, 7.895, 9.41], [6.336, 2.506, 0.123], [5.984, 3.386, 2.473], [1.865, 0.642, 0.243], [0.38, 3.012, 9.284], [2.745, 4.796, 3.179], [8.098, 1.598, 9.127], [7.949, 9.049, 5.375], [8.288, 5.226, 9.143], [2.219, 1.957, 3.756], [0.365, 5.437, 7.59], [0.573, 1.853, 6.387], [5.982, 2.916, 7.35], [0.733, 3.067, 1.249], [7.041, 5.195, 6.641], [6.332, 5.208, 0.508], [1.64, 6.098, 5.38], [3.984, 3.148, 9.051], [0.103, 5.329, 2.904], [4.312, 0.737, 10.12], [3.244, 7.675, 3.85], [8.086, 4.93, 2.336], [7.185, 9.609, 8.444], [0.96, 9.762, 9.396], [2.109, 6.895, 9.009], [7.573, 3.103, 4.667], [0.633, 0.376, 2.632], [0.222, 8.986, 1.109], [5.285, 5.749, 3.153], [8.042, 1.24, 6.632], [4.626, 9.899, 5.288], [10.191, 10.485, 4.663], [3.595, 2.61, 1.231], [8.824, 3.376, 0.255], [9.363, 3.64, 7.179], [10.246, 2.662, 4.027], [5.903, 7.266, 5.844], [4.62, 9.062, 9.307], [8.038, 2.035, 2.069], [2.203, 4.091, 7.081], [3.391, 7.856, 6.427], [2.76, 8.923, 0.251], [4.84, 1.99, 4.004], [9.039, 7.198, 7.208], [4.106, 5.52, 7.457], [3.418, 10.531, 2.806], [3.614, 1.755, 6.261], [2.86, 10.38, 7.764], [6.126, 6.955, 8.788], [6.177, 0.058, 2.608], [7.569, 7.492, 0.063], [9.169, 5.352, 5.0], [8.789, 9.597, 2.492], [2.195, 6.978, 1.656], [0.47, 8.048, 3.587], [5.566, 8.424, 3.37], [1.976, 10.545, 5.228], [7.813, 7.399, 3.498], [10.763, 5.577, 10.414], [7.699, 0.435, 4.422], [9.566, 10.205, 7.411], [5.316, 8.063, 0.922], [9.733, 0.57, 0.19], [0.99, 8.288, 7.001], [4.535, 4.18, 5.356]], "Ta": [[6.374, 8.851, 9.954], [9.77, 6.204, 8.662], [4.425, 4.118, 3.522], [4.068, 3.314, 7.172], [1.586, 6.521, 3.538], [6.692, 1.72, 3.354], [2.308, 6.337, 7.203], [3.134, 10.224, 9.588], [0.565, 1.196, 4.551], [7.613, 3.255, 6.53], [3.681, 0.536, 4.589], [9.443, 4.359, 3.508], [0.436, 3.385, 7.506], [8.018, 1.289, 0.166], [7.295, 9.462, 3.537], [1.973, 1.811, 1.742]], "Zr": [[7.953, 6.925, 5.553], [6.567, 6.736, 2.014], [1.177, 7.49, 10.757], [3.716, 8.615, 2.047]]}}, "run_times": ["melt and quench on the learned potential PET-MAD-S 1.6 (with VASP's single points, to correct its pressure), 6 runs (98 to 102 atoms): 7,859 to 9,002 s each on 4 vCPUs (AMD EPYC).", "r²SCAN+rVV10 relaxation in VASP, 6 runs (98 to 102 atoms): 445 to 1,576 s each on 16 vCPUs (AMD EPYC, Intel Xeon).", "r²SCAN response to a field in VASP, 4 runs (98 to 102 atoms): 1,772 to 3,295 s each on 16 vCPUs (AMD EPYC).", "r²SCAN+rVV10 force constants in VASP, 4 runs (98 to 102 atoms): 566 to 738 s each on 16 vCPUs (AMD EPYC).", "r²SCAN+rVV10 elastic constants in VASP, 6 runs (98 to 102 atoms): 838 to 2,524 s each on 16 vCPUs (AMD EPYC, Intel Xeon).", "HSE06 levels in VASP, 4 runs (98 to 102 atoms): 187 to 270 s each on 16 vCPUs (AMD EPYC).", "r²SCAN optical spectrum in VASP, 4 runs (98 to 102 atoms): 585 to 931 s each on 16 vCPUs (AMD EPYC)."]}